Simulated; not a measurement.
{"formula": "Na3Y2AcS6", "space_group": "C2/m", "property": "orbital make-up of the electronic states", "method": {"name": "r²SCAN, with Löwdin's projections of the states", "program": "our DFT code", "known_error": "In our tests on 61 crystals, our DFT code and VASP agreed within 0.05 eV on a centre and 1 point on a share nine times in ten, but another choice of orbitals often changes a share by 10 to 60% of itself, and typically moves a centre by 0.1 eV, or by 0.3 for an early metal's d and 0.7 for a metal's p."}, "notes": ["Our DFT code projects the states on free atoms' orbitals, made orthogonal by Löwdin's method, and our own script averages over energy, so counts and shares are approximate.", "A shell's centre is the mean energy of the middle 80% of its filled states, over all its element's atoms, and its marks are the means around their 10% and 90% points. Its count includes its share of the bonds, so a formally empty shell has one too.", "The shares of the highest filled and the lowest empty state are means over any states that are degenerate with them. Those within 0.3 eV can differ, since a flatter band nearby can outweigh that state.", "The rest of the states lies in shells that aren't named, such as most elements' outer s, or in no orbital, as between the atoms. Most metals' empty p shells aren't projected on, so their neighbours' counts and shares take in part of that weight.", "The d shells of Y and Ac are wide enough to take in part of the neighbours' states, so their weight in the filled states can be too high.", "The f shell of Ac is empty in the free atom, so its count is mixed in from other states, and its weight in the filled states depends much on the projection.", "The values leave out spin–orbit coupling.", "The remaining notes are on the crystal's structure and ground state.", "The gap in r²SCAN is typically 20 to 30% too narrow, by our tests."], "values": {"filled_shells": {"Y 4d": {"electrons_per_atom": 1.7, "centre_eV": null, "lower_mark_eV": null, "upper_mark_eV": -0.9}, "Ac 6d": {"electrons_per_atom": 1.8, "centre_eV": null, "lower_mark_eV": null, "upper_mark_eV": -0.9}, "Ac 5f": {"electrons_per_atom": 0.5, "centre_eV": -2.18, "lower_mark_eV": -10.6, "upper_mark_eV": -0.3}, "S 3p": {"electrons_per_atom": 4.9, "centre_eV": -1.27, "lower_mark_eV": -2.4, "upper_mark_eV": -0.3}}, "shares_within_0.3_eV_of_the_valence_band_top_percent": {"S 3p": 93, "Ac 5f": 3, "Y 4d": 1, "Ac 6d": 1, "the rest": 2}, "shares_within_0.3_eV_of_the_conduction_band_bottom_percent": {"Y 4d": 53, "Ac 6d": 27, "S 3p": 9, "Ac 5f": 1, "the rest": 11}, "shares_of_the_highest_filled_state_percent": {"S 3p": 96, "Ac 5f": 3, "the rest": 1}, "shares_of_the_lowest_empty_state_percent": {"Y 4d": 54, "Ac 6d": 27, "S 3p": 8, "the rest": 11}}, "structure": {"cell": {"a": 7.116, "b": 12.334, "c": 7.059, "beta": 109.74}, "sites": [["Na", "2a", 0, 0, 0], ["Na", "4g", 0, 0.3328, 0], ["Y", "4h", 0, 0.1669, 0.5], ["Ac", "2d", 0, 0.5, 0.5], ["S", "4i", 0.225, 0, 0.7343], ["S", "8j", 0.2459, 0.1766, 0.2688]], "relaxed_in": "r²SCAN", "starting_structure": "a calculated one from the Alexandria database"}, "ground_state": {"method": "r²SCAN", "program": "our DFT code", "energy_above_hull_meV_per_atom": 20, "magnetic_order": "none"}, "notes_on_the_results": {"notes": ["Part of Y 4d lies far down, among the s bands, which pull its lower mark down to −10.8 eV, and can pull its centre too, which comes out at −2.61 eV, so neither is given as a value.", "Part of Ac 6d lies far down, among the s bands, which pull its lower mark down to −11.1 eV, and can pull its centre too, which comes out at −3.24 eV, so neither is given as a value.", "Energies are from the valence-band top, and states are counted down to −12 eV, or −17 for Y 4d, Ac 6d and S 3p. A shell may have gaps between its marks, so its centre is a mean and needn't be a level. Weight in a distant band can pull a mark far out, and the centre too."]}, "run_times": {"this_property": ["Our DFT code, r²SCAN single point with density of states (12 atoms, 100 k-points, 900-point k-mesh for the density of states): 87 s on 16 vCPUs (Intel Xeon)."]}}